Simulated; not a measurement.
{"formula": "CuPdRhS4", "space_group": "Imma", "property": "refractive index and optical absorption", "method": {"name": "r²SCAN by independent particles, moved to HSE06's gap, without excitons, local fields, phonons or spin–orbit coupling", "program": "dft"}, "notes": ["Coordinates of k are in the reciprocal axes of the conventional cell.", "The remaining notes are on the crystal's structure and ground state.", "r²SCAN puts Cu's and Ag's filled d levels too high, so such a compound's gap is typically 0.6 to 1.1 eV too narrow, and can close."], "caution": "Some of these results are doubtful; see the notes after them.", "structure": {"cell": {"a": 6.974, "b": 7.003, "c": 9.859}, "sites": [["Cu", "4e", 0, 0.25, 0.6275], ["Pd", "4a", 0, 0, 0], ["Rh", "4c", 0.25, 0.25, 0.25], ["S", "8h", 0, 0.0212, 0.2428], ["S", "8i", 0.2347, 0.25, 0.01]], "relaxed_in": "r²SCAN", "starting_structure": "a calculated one from the Alexandria database"}, "values": {"refractive_index_at_589_nm": null, "onset_of_direct_absorption_at_1_per_μm_eV": null}, "ground_state": {"method": "r²SCAN", "program": "dft", "energy_above_hull_meV_per_atom": 0, "magnetic_order": "none"}, "notes_on_the_results": {"notes": ["The unshifted direct gap is under 0.15 eV. The dipoles grow as one over that gap, and a shift doesn't shrink them, so the absorption near the edge can be far too high. So none of the figures in these notes is given as a value.", "Optical spectrum by independent particles, in the DFT code with r²SCAN, without excitons, local fields, phonons or spin–orbit coupling. Every transition is moved up by 0.62 eV, which makes the least direct gap 0.72 eV, as in HSE06. The band gap in HSE06 is 0.52 eV, and without phonons nothing is absorbed between the two.", "The transition across r²SCAN's least direct gap, at the zone-boundary point k = (0, 0, 1), is weak: its Kane energy 2|p|²/m is 0.02 eV, as a mean over polarisations (0.00 along a, 0.05 along b and 0.00 along c). The first one at that point whose mean Kane energy is 1 eV or more lies 1.96 eV higher.", "Averaged over polarisations, absorption reaches 1 per μm (10⁴ cm⁻¹) at 0.92 eV, which is 0.40 eV above the band gap of 0.52 eV, and 10 per μm at 1.10 eV. At 589 nm (2.10 eV) it is 48 per μm.", "The polarisations' onsets lie close together: their spread, from where one reaches 1 per μm to where all do, is 0.08 eV.", "Up to 8 eV, the mean ε₂, smoothed by 0.1 eV, has peaks of 20 at 2.2 eV, 17 at 3.4 eV and 5.3 at 7.3 eV.", "With the ions held, the mean permittivity is 18.53 in the static limit, for a long-wave index of 4.30 and a birefringence of 0.174. At 589 nm the mean refractive index is 4.44 (4.20 along a, 4.74 along b and 4.36 along c), with a birefringence of 0.533. That photon's energy lies above the direct gap, so the index there is the real part of a complex one, and can change fast with the wavelength. The mean index doesn't rise from 656 nm to 486, where it is 4.55 and 3.14, so it has no Abbe number.", "Sunlight (AM1.5G) offers 66.3 mA/cm² above the band gap of 0.52 eV, of which a film 500 nm thick on a mirror, with no reflection at its front, absorbs 52.7 by direct transitions. With only the radiative loss of a perfect absorber with that gap, the film's efficiency would be 12.2%.", "The shift exceeds the gap that it corrects, so the strength of the absorption near the edge is uncertain."], "on_the_method": {"known_error": "Our tests don't cover a spectrum that fails its checks."}}, "run_times": {"this_property": ["HSE06 single point with band energies, 2 runs (14 atoms, 4×4×4 k-mesh): 32 s (bands at 6 k-points) and 36 s (bands at 4 k-points) on 16 vCPUs (AMD EPYC).", "HSE06 single point (14 atoms, 4×4×4 k-mesh): 22 s on 16 vCPUs (AMD EPYC).", "r²SCAN single point with independent-particle optics (14 atoms, 5×5×5 k-mesh, 147 bands, k·p interpolation between the k-points): 64 s on 4 vCPUs (AMD EPYC).", "r²SCAN single point with independent-particle optics (14 atoms, 5×5×5 k-mesh, 1 k-point for the optics, 37 empty bands): 27 s on 4 vCPUs (AMD EPYC).", "Together these used 30 vCPU-minutes."]}}